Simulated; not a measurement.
{"formula": "CsBiBeCl6", "space_group": "P3", "property": "refractive index and optical absorption", "method": {"name": "r²SCAN with spin–orbit coupling, by independent particles, with the shift that would give HSE06's gap without the coupling, and without excitons, local fields or phonons", "program": "dft", "known_error": "In our tests it missed 15 measured gaps of compounds of Tl, Pb or Bi by 0.4 eV on average, mostly too low, and eight refractive indices were 4% too high."}, "notes": ["Each transition is smeared by 0.1 eV, which limits how well an onset is placed.", "The remaining notes are on the crystal's structure and ground state.", "Without spin–orbit coupling, the gap in r²SCAN+rVV10 of a compound of Pb, Bi or Po can be far wider than the real one, as it is in PbTe and Bi₂Te₃.", "With spin–orbit coupling a gap in r²SCAN+rVV10 is usually too narrow, so it needn't be nearer the real one than the gap without."], "caution": "The crystal's structure or ground state is in some doubt; see the notes after the results.", "values": {"refractive_index_at_long_wavelengths": 1.79, "electronic_permittivity": 3.21, "refractive_index_at_589_nm": 1.84, "refractive_index_at_589_nm_by_polarisation": {"across c": 1.86, "along c": 1.78}, "birefringence_at_long_wavelengths": 0.072, "birefringence_at_589_nm": 0.083, "abbe_number": 24, "onset_of_direct_absorption_at_1_per_μm_eV": 4.3, "onset_above_band_gap_eV": 0.18, "onset_of_direct_absorption_at_10_per_μm_eV": 4.35, "direct_absorption_at_589_nm_per_μm": 0, "efficiency_of_an_ideal_solar_cell_0.5_μm_thick_by_direct_absorption_percent": 0.0}, "structure": {"cell": {"a": 6.959, "c": 6.35}, "sites": [["Cs", "1a", 0, 0, 0], ["Bi", "1b", "1/3", "2/3", 0.3186], ["Be", "1c", "2/3", "1/3", 0.5516], ["Cl", "3d", 0.0019, 0.4808, 0.0849], ["Cl", "3d", 0.3561, 0.251, 0.561]], "relaxed_in": "r²SCAN+rVV10", "starting_structure": "a calculated one from the Alexandria database"}, "ground_state": {"method": "r²SCAN+rVV10", "program": "dft", "energy_above_hull_meV_per_atom": 86, "magnetic_order": "none"}, "notes_on_the_results": {"notes": ["Every transition is moved up by 0.80 eV, which without the coupling would make the least direct gap 5.16 eV, as in HSE06. The coupling narrows r²SCAN's least direct gap by 0.86 eV, to 3.50 eV, which the shift makes 4.30 eV. It narrows r²SCAN's band gap by 0.89 eV, and the same change turns the 5.01 eV in HSE06 into 4.12 eV.", "Up to 11 eV, the mean ε₂, smoothed by 0.1 eV, has peaks of 2.0 at 5.1 eV, 3.1 at 6.7 eV and 2.4 at 8.5 eV.", "Without the coupling, by the same functional and shift, absorption would reach 1 per μm at 5.16 eV, which is 0.15 eV above its band gap of 5.01 eV; the index at 589 nm would be 1.81; the Abbe number would be 29.8; a film's efficiency would be 0.0%.", "The remaining notes are on the crystal's structure and ground state.", "The crystal's relaxation moved far from the starting structure.", "The crystal's strongest bonds, judged by their lengths, formed layers before its relaxation, and now form a three-dimensional network."]}, "run_times": {"this_property": ["r²SCAN single point, 2 runs (9 atoms): 9 s (4×4×4 k-mesh) and 18 s (150 k-points) on 4 vCPUs (Intel Xeon).", "r²SCAN single point with band energies, 2 runs (9 atoms, 4×4×4 k-mesh): 29 s (bands at 70 k-points) and 30 s (bands at 66 k-points) on 4 vCPUs (Intel Xeon).", "HSE06 single point with band energies (9 atoms, 3×3×3 k-mesh, bands at 4 k-points): 21 s on 16 vCPUs (Intel Xeon).", "r²SCAN+SOC single point with band energies (9 atoms, 4×4×4 k-mesh, with a search for the band edges over many further k-points): 14 s on 16 vCPUs (Intel Xeon).", "r²SCAN+SOC single point with independent-particle optics (9 atoms, 96 k-points, 2,592-point k-mesh for the optics, 164 bands): 6.5 min on 16 vCPUs (Intel Xeon).", "r²SCAN single point with independent-particle optics (9 atoms, 96 k-points, 2,592-point k-mesh for the optics, 82 bands): 2.1 min on 16 vCPUs (Intel Xeon).", "r²SCAN single point with independent-particle optics (9 atoms, 80 k-points, 82 bands, k·p interpolation between the k-points): 36 s on 4 vCPUs (Intel Xeon).", "Together these used 2.6 vCPU-hours."]}}